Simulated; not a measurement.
{"formula": "CsRbK2H4", "space_group": "I4/mmm", "property": "refractive index and optical absorption", "method": {"name": "r²SCAN+rVV10 by independent particles, moved to HSE06's gap, without excitons, local fields, phonons or spin–orbit coupling", "program": "dft", "known_error": "In our tests on 54 crystals with direct gaps over 1.2 eV, it missed the refractive index measured below the gap by 3% on average, while Abbe numbers were about a quarter too high, and absorption near the edge was often only half the measured."}, "notes": ["The onsets share the error of HSE06's gap. In our tests on 150 semiconductors to which it gave 1 to 4 eV, HSE06 missed the measured gap by 0.3 eV on average, and was up to about 1 eV too narrow in ionic ones.", "Coordinates of k are in the reciprocal axes of the conventional cell.", "The remaining notes are on the crystal's structure and ground state.", "The gap in r²SCAN+rVV10 is typically 20 to 30% too narrow, by our tests."], "structure": {"cell": {"a": 5.927, "c": 11.826}, "sites": [["Cs", "2a", 0, 0, 0], ["Rb", "2b", 0, 0, 0.5], ["K", "4d", 0, 0.5, 0.25], ["H", "4c", 0, 0.5, 0], ["H", "4e", 0, 0, 0.2589]], "relaxed_in": "r²SCAN+rVV10", "starting_structure": "a calculated one from the Alexandria database"}, "values": {"refractive_index_at_long_wavelengths": 1.63, "electronic_permittivity": 2.65, "refractive_index_at_589_nm": 1.68, "birefringence_at_long_wavelengths": 0.005, "birefringence_at_589_nm": 0.005, "abbe_number": 16, "onset_of_direct_absorption_at_1_per_μm_eV": 3.43, "onset_above_band_gap_eV": 0.12, "onset_of_direct_absorption_at_10_per_μm_eV": 4.13, "direct_absorption_at_589_nm_per_μm": 0, "efficiency_of_an_ideal_solar_cell_0.5_μm_thick_by_direct_absorption_percent": 1.6}, "ground_state": {"method": "r²SCAN+rVV10", "program": "dft", "energy_above_hull_meV_per_atom": 31, "magnetic_order": "none"}, "notes_on_the_results": {"notes": ["Every transition is moved up by 0.67 eV, which makes the least direct gap 3.31 eV, as in HSE06. That is also its band gap.", "The transition across r²SCAN+rVV10's least direct gap, at the zone-boundary point k = (0.5, 0.5, 0), is weak: its Kane energy 2|p|²/m is 0.42 eV, as a mean over polarisations (0.00 across c and 1.3 along c). The first transition at that point whose mean Kane energy is 1 eV or more lies 0.42 eV higher.", "Some polarisation reaches 1 per μm at 3.33 eV, and at 3.73 eV all of them do, a spread of 0.40 eV. By axis, it is first reached at 3.73 eV across c and 3.33 eV along c.", "Up to 10 eV, the mean ε₂, smoothed by 0.1 eV, has peaks of 2.2 at 5.7 eV, 2.8 at 6.8 eV and 2.5 at 8.3 eV."]}, "run_times": {"this_property": ["HSE06 single point with band energies (8 atoms, 75 k-points, bands at 3 k-points): 11 s on 16 vCPUs (Intel Xeon).", "r²SCAN+rVV10 single point with independent-particle optics (8 atoms, 75 k-points, 59 bands, k·p interpolation between the k-points): 27 s on 4 vCPUs (Intel Xeon).", "r²SCAN+rVV10 single point with independent-particle optics (8 atoms, 75 k-points, 1 k-point for the optics, 17 empty bands): 19 s on 4 vCPUs (Intel Xeon).", "Together these used 6.0 vCPU-minutes."]}}